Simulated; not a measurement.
{"formula": "ScPd2Al", "space_group": "Fm-3m", "property": "surface energy and work function", "of": {"face": "(1 1 1)", "terminations": ["half a plane of Pd, with Sc at 0.92 Å beneath it as cut", "half a plane of Pd, with Al at 0.92 Å beneath it as cut"]}, "method": {"name": "r²SCAN on a slab", "program": "dft", "known_error": "In our r²SCAN tests, work functions were 0.2 eV too low on average and up to 0.7 (37 faces of 16 crystals), and five elements' mean surface energies within 21% of measurement; compounds' are untested."}, "notes": ["The surface stress is rough: in our test on one face of a metal, it went from 0.8 to 1.9 N/m with the mesh and the thickness.", "The cut leaves half of one plane on each side, and a face that ends in a whole plane can have very different values.", "The cut breaks 17.2 Pd–Al (2.75 Å), 17.2 Pd–Pd (3.17 Å), 17.2 Sc–Al (3.17 Å) and 17.2 Sc–Pd (2.75 Å) bonds per nm², for the two new faces together.", "The slab's two sides differ, so its energy and stress are their means, and any pair of numbers is in the order of the terminations.", "The slab is bare and stoichiometric. A learned potential (PET-OMat) chose its cut and starting positions, from which r²SCAN relaxed it, with its middle held. A reconstruction may have been missed, and no other thickness was tried."], "caution": "The crystal's structure or ground state is in some doubt; see the notes after the results.", "values": {"mean_surface_energy_J_per_m2": 1.62, "work_function_eV": [3.47, 4.39], "mean_tensile_surface_stress_averaged_over_directions_N_per_m": 1.5, "outer_atoms_move_out_from_slab_middle_A": [{"Pd": -0.36}, {"Pd": -0.37}]}, "structure": {"cell": {"a": 6.342}, "sites": [["Sc", "4a", 0, 0, 0], ["Pd", "8c", 0.25, 0.25, 0.25], ["Al", "4b", 0.5, 0.5, 0.5]], "relaxed_in": "r²SCAN", "starting_structure": "a calculated one from the Materials Project", "slab": {"atoms": 32, "thickness_A": 14.6, "surface_cell": {"a": 4.48, "b": 7.77, "gamma": 90.0}}}, "ground_state": {"method": "r²SCAN", "program": "dft", "energy_above_hull_meV_per_atom": 0, "magnetic_order": "none"}, "notes_on_the_results": {"notes": ["Another cut of this face gives 1.59 J/m², as the mean of its two sides.", "Another cut of this face gives 1.73 J/m².", "The remaining notes are on the crystal's structure and ground state.", "Learned potentials relaxed some other structures of this formula and put them higher, and DFT didn't calculate them, so one may still be lower."]}, "run_times": {"this_property": ["The learned potential PET-OMat, first guess at the structure, which DFT may not use (4 atoms): 10 s on 4 vCPUs (Intel Xeon).", "The learned potential PET-OMat, screening and relaxations of candidate slabs, 3 runs (at most 112 atoms): from 29 s (1 face) to 81 s (8 faces) on 16 vCPUs (AMD EPYC), summing to 2.6 min.", "r²SCAN relaxation in a fixed cell, 2 runs (cell with vacuum): 35 s (16 atoms, 81 k-points, 5 steps) and 1.8 min (28 atoms, 54 k-points, 4 steps) on 4 vCPUs.", "r²SCAN relaxation in a fixed cell, 4 runs (cell with vacuum): from 30 s (20 atoms, 81 k-points, 5 steps) to 56 s (40 atoms, 36 k-points, 4 steps) on 16 vCPUs (Intel Xeon), summing to 3.0 min.", "r²SCAN single point, 6 runs: from 20 s (4 atoms, 3,042 k-points) to 4.1 min (28 atoms, 117 k-points, cell with vacuum) on 4 vCPUs, summing to 6.5 min.", "r²SCAN single point, 5 runs: from 28 s (20 atoms, 169 k-points, cell with vacuum) to 81 s (32 atoms, 91 k-points, cell with vacuum) on 16 vCPUs (Intel Xeon), summing to 4.4 min.", "Together these used 3.3 vCPU-hours.", "These runs were for 6 cuts of its faces together."]}}